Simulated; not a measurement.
{"formula": "ZrP2S6", "space_group": "Fdd2", "property": "a calculation that gave no result", "of": {"calculation": "a switching path"}, "method": {"name": "a switching path, for the crystal as relaxed in r²SCAN+rVV10", "program": "The DFT code for the ground state"}, "notes": ["The remaining notes are on the crystal's structure and ground state.", "The gap in r²SCAN+rVV10 is typically 20 to 30% too narrow, by our tests."], "caution": "The crystal's structure or ground state is in some doubt; see the notes after the results.", "structure": {"cell": {"a": 7.651, "b": 11.427, "c": 21.806}, "sites": [["Zr", "8a", 0, 0, 0], ["P", "16b", 0.1116, 0.062, 0.1613], ["S", "16b", 0.0148, 0.2229, 0.9844], ["S", "16b", 0.006, 0.224, 0.1696], ["S", "16b", 0.0116, 0.2762, 0.3316]], "relaxed_in": "r²SCAN+rVV10", "starting_structure": "a guess, made by putting other elements into another crystal's structure, and relaxing or resizing it with learned potentials"}, "ground_state": {"method": "r²SCAN+rVV10", "program": "dft", "energy_above_hull_meV_per_atom": 16, "magnetic_order": "none"}, "notes_on_the_results": {"notes": ["The polarisation would be the change from a reference, a non-polar structure halfway to the reversed crystal, and each near one that DFT was given couldn't be relaxed, or changed too far as it relaxed. The search went on to far references, which take a large shear, or a shift of over 1.2 Å for some atom or 0.56 Å as a root mean square. A far one, in space group I-42d, lies 361 meV per atom above the crystal. It gives no polarisation, since it has no gap, or one under 0.15 eV, in r²SCAN+rVV10 (whose gaps are usually too narrow).", "The remaining notes are on the crystal's structure and ground state.", "The crystal lies 16 meV per atom above another structure of this formula, one from the Materials Project in space group P4_2/m."]}, "run_times": {"this_calculation": ["r²SCAN+rVV10 relaxation, 5 runs (18 atoms): from 7 s (100 k-points, 2 steps) to 83 s (24 k-points, 37 steps) on 16 vCPUs (Intel Xeon), summing to 2.3 min.", "r²SCAN+rVV10 single point, 2 runs (18 atoms): 9 s (243 k-points) and 22 s (288 k-points) on 16 vCPUs (Intel Xeon).", "r²SCAN+rVV10 single point with band energies, 4 runs (18 atoms, 100 k-points): from 18 s (bands at 30 k-points) to 48 s (bands at 185 k-points) on 16 vCPUs (Intel Xeon), summing to 1.7 min.", "Together these used 73 vCPU-minutes."]}}